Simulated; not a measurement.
{"formula": "Ba6Ag3Au", "space_group": "P2_1/m", "property": "electric field gradients and quadrupole couplings", "method": {"name": "r²SCAN", "program": "dft", "known_error": "These runs use the DFT code's usual PAW data, as the ground state did."}, "notes": ["The gradients are for atoms at rest. Vzz is the tensor's principal value of largest size. A coupling is the size of eQVzz/h, for the isotope's tabulated quadrupole moment Q (Stone, IAEA, INDC(NDS)-0833, 2021). A site's number counts its element's sites in the structure's order.", "Spin–orbit coupling is left out, which can move the gradients at and beside Au. In our tests it moved some heavy elements' by next to nothing, and Bi's in Bi₂Se₃ by over half.", "The gradients are those of the magnetic state, whose order, uneven filling of the orbitals or slight distortion can give a site a gradient or an asymmetry that the structure's symmetry forbids. Where it makes a site's atoms differ, the largest is given. An NQR line leaves out the hyperfine field of that order, which would split it."], "caution": "Some of these results are doubtful; see the notes after them.", "structure": {"cell": {"a": 12.793, "b": 4.644, "c": 15.561, "beta": 112.42}, "sites": [["Ba", "2e", 0.0162, 0.25, 0.3886], ["Ba", "2e", 0.0599, 0.25, 0.901], ["Ba", "2e", 0.3993, 0.25, 0.5903], ["Ba", "2e", 0.6545, 0.25, 0.9005], ["Ba", "2e", 0.6628, 0.25, 0.1974], ["Ba", "2e", 0.7371, 0.25, 0.6781], ["Ag", "2e", 0.1644, 0.25, 0.1484], ["Ag", "2e", 0.4318, 0.25, 0.9764], ["Ag", "2e", 0.8071, 0.25, 0.4705], ["Au", "2e", 0.4261, 0.25, 0.2671]], "relaxed_in": "r²SCAN", "starting_structure": "a calculated one from the Alexandria database"}, "values": {"sites": {"Ba1": {"Vzz_1e21_V_per_m2": 2.14, "asymmetry": 0.93, "isotope": "137Ba", "quadrupole_coupling_size_MHz": 12.2, "highest_NQR_line_MHz": 6.92}, "Ba2": {"Vzz_1e21_V_per_m2": -2.08, "asymmetry": 0.16, "isotope": "137Ba", "quadrupole_coupling_size_MHz": 11.9, "highest_NQR_line_MHz": 5.96}, "Ba3": {"Vzz_1e21_V_per_m2": 4.8, "asymmetry": 0.08, "isotope": "137Ba", "quadrupole_coupling_size_MHz": 27.4, "highest_NQR_line_MHz": 13.7}, "Ba4": {"Vzz_1e21_V_per_m2": 4.83, "asymmetry": 0.12, "isotope": "137Ba", "quadrupole_coupling_size_MHz": 27.5, "highest_NQR_line_MHz": 13.8}, "Ba5": {"Vzz_1e21_V_per_m2": -3.23, "asymmetry": 0.17, "isotope": "137Ba", "quadrupole_coupling_size_MHz": 18.4, "highest_NQR_line_MHz": 9.25}, "Ba6": {"Vzz_1e21_V_per_m2": 6.23, "asymmetry": 0.32, "isotope": "137Ba", "quadrupole_coupling_size_MHz": 35.5, "highest_NQR_line_MHz": 18.1}, "Ag1": {"Vzz_1e21_V_per_m2": -1.86, "asymmetry": 0.54}, "Ag2": {"Vzz_1e21_V_per_m2": 6.59, "asymmetry": 0.32}, "Ag3": {"Vzz_1e21_V_per_m2": -5.34, "asymmetry": 0.55}, "Au": {"Vzz_1e21_V_per_m2": -13.2, "asymmetry": 0.16, "Vzz_axis": "at 44° to its shortest bond (to Ag)", "isotope": "197Au", "quadrupole_coupling_size_MHz": 174, "highest_NQR_line_MHz": 87.6}}}, "ground_state": {"method": "r²SCAN", "program": "dft", "energy_above_hull_meV_per_atom": 46, "magnetic_order": "ferromagnetic", "kind_of_order_is_decided_in_this_method": false}, "notes_on_the_results": {"notes": ["By Löwdin's projections in the DFT code, Au's d orbitals hold 9.71 electrons, and dxy + dx²−y² − (dxz + dyz)/2 − dz² is 0.00, with z along the axis of Vzz. These counts move charge from anions to cations, so they compare only between sites with like neighbours, and to about 0.03 electron. A positive imbalance makes Vzz more positive, but uneven p orbitals, which aren't counted, often outweigh it.", "The gradient at Au is less sure than the known error says. Those of linear gold(I) were 11 to 38% too small, and those of square-planar gold(III) up to 1.9 mm/s off, most of all where the measured one is near zero.", "At Ba1, Ba2, Ba3, Ba4, Ba5, Ba6, Ag1, Ag2 and Ag3, a coarser mesh of k-points may change the gradient by up to a quarter, or by 0.04 × 10²¹ V/m² where it is small.", "Where the asymmetry is near 1, Vzz's sign and axis say little.", "The remaining notes are on the crystal's structure and ground state.", "The magnetic order is undecided, since a rougher run with opposed spins, which are slight within the atomic spheres, ended near or below parallel spins and wasn't followed up. DFT often gives a metal weak moments that the real one lacks, so this one's may not be real."]}, "run_times": {"this_property": ["r²SCAN single point with electric field gradients (20 atoms, 216 k-points, spin-polarised): 13 min on 16 vCPUs (Intel Xeon).", "r²SCAN single point with electric field gradients on a coarser k-mesh as a check (20 atoms, 120 k-points, spin-polarised): 10 min on 16 vCPUs (Intel Xeon).", "r²SCAN single point, with its SCF unconverged (20 atoms, 120 k-points, spin-polarised): 5.1 min on 16 vCPUs (AMD EPYC).", "r²SCAN single point (20 atoms, 120 k-points, spin-polarised): 21 min on 32 vCPUs (Intel Xeon).", "Together these used 19 vCPU-hours."]}}